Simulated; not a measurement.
{"formula": "KPdPu2Se4", "space_group": "Cmcm", "property": "magnetic ground state among collinear orders", "method": {"name": "r²SCAN+rVV10", "program": "dft", "known_error": "On compounds of Ce, Yb and the actinides in our tests, it told rightly whether a magnet has a net moment or is an antiferromagnet in 29 of 41, and gave moments to 30 of 43 that have no magnetic order."}, "notes": ["The moments are spins alone, and a site's is that within a sphere whose radius is about 0.4 of its atom's shortest bond.", "A label such as Se1 counts that element's sites, in the structure's order.", "The values with spin–orbit coupling rest on a further run, with no atom moved and the spins started along c. All the others leave it out. A small change in an actinide's spin doesn't show that the coupling matters little.", "The polarisation is averaged over about 0.1 eV.", "A partly filled 5f shell has several states in r²SCAN, and a calculation can end in one that is up to 0.1 eV per atom above the lowest, with another gap and another ranking of the magnetic orders. In our tests, r²SCAN's volumes for metals with moments on plutonium ran from 6% too small to 10% too large.", "The moments on plutonium are the spins alone, without the orbital moment, which opposes the spin and is usually as large or larger. The real moments on plutonium, and their order, may be quite different, and in many such metals they vanish. With five 5f electrons plutonium's real moment is about 1 μB at most, and with six it is zero, so a larger spin here doesn't mean a larger real moment.", "r²SCAN+rVV10 can give a metal moments that are too large, or that the real one lacks, and can choose the wrong order."], "caution": "Some of these results are doubtful; see the notes after them.", "structure": {"cell": {"a": 4.11, "b": 14.315, "c": 14.346}, "sites": [["K", "4c", 0, 0.1168, 0.25], ["Pd", "4c", 0, 0.8453, 0.25], ["Pu", "8f", 0, 0.3669, 0.066], ["Se", "4a", 0, 0, 0], ["Se", "4c", 0, 0.4447, 0.25], ["Se", "8f", 0, 0.2676, 0.6098]], "relaxed_in": "r²SCAN+rVV10", "starting_structure": "a calculated one from the Alexandria database"}, "values": {"magnetic_order": "ferromagnetic", "kind_of_order_is_decided_in_this_method": false, "net_moment_μB_per_formula_unit": 9.33, "magnetisation_T": 0.52, "site_moments_μB": {"Pd": -0.22, "Pu": 4.71, "Se1": -0.1, "Se2": -0.12, "Se3": -0.1}, "spin_polarisation_at_fermi_level_percent": 65, "with_spin_orbit": {"sizes_of_spin_moments_μB": {"Pd": 0.25, "Pu": 4.49}, "net_spin_moment_μB_per_formula_unit": 8.9}, "without_it_on_the_same_k_points": {"sizes_of_spin_moments_μB": {"Pd": 0.26, "Pu": 4.7}, "net_spin_moment_μB_per_formula_unit": 9.25}, "list_of_orders": [{"order": "parallel spins", "energy_meV_per_magnetic_atom": 0}, {"order": "spins opposed in none of the Pu–Pu pairs at 4.11 Å, all at 4.26 Å, none at 4.36 Å, none at 5.28 Å and all at 5.92 Å", "energy_meV_per_magnetic_atom": 4.1}, {"order": "spins opposed in none of the Pu–Pu pairs at 4.11 Å, none at 4.26 Å, none at 4.36 Å, all at 5.28 Å and none at 5.92 Å", "energy_meV_per_magnetic_atom": 13.5}, {"order": "spins opposed in none of the Pu–Pu pairs at 4.11 Å, all at 4.26 Å, none at 4.36 Å, all at 5.28 Å and all at 5.92 Å", "energy_meV_per_magnetic_atom": 17.1}]}, "ground_state": {"method": "r²SCAN+rVV10", "program": "dft", "energy_above_hull_meV_per_atom": 39}, "notes_on_the_results": {"notes": ["By their coarse meshes of k-points, the list's energies can be several meV off.", "The magnetic order is undecided, since the lowest states are too close to rank with confidence. One of them has opposed spins and no net moment, and the values are for another. The pairs that Se bridges at over 140° are Pd–Se–Pu at 5.46 Å (171°), all opposed; and Pu–Se–Pu at 5.92 Å (180°), all parallel.", "This is the lowest state found from 13 collinear starts. The list's distances and energies, per Pu, are from rougher runs with fewer k-points, on the structure relaxed from parallel spins. With the full k-points, and relaxed only where that promised a gain, the best other state lies 3.9 meV per Pu higher. The list leaves out further states, from +19.1 up.", "It isn't a half-metal: the minority spin has a gap of 1.24 eV, but the Fermi level lies 0.22 eV below it. DFT can miss strong correlation in the 5f bands of plutonium, so the real states at the Fermi level may be quite different.", "Spin–orbit coupling takes the ground state's density of states at the Fermi level from 0.52 to 0.89 per eV per atom. So large a change may come from a sharp peak, and is then unreliable."]}}